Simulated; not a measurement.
{"step": "Ti(CH3CH(CH2)CH3)I3* + H* → TiI3* + CH3CH(CH3)CH3*", "abbreviations": {"CH3CH(CH2)CH3": "isobutyl, C4H9"}, "face": "Al₃Ti(110)", "about": "Part of a network of reactions for the thermal atomic layer deposition of Al3Ti on itself. The slab was cut from the crystal at rev-vdW-DF2's lattice (a = 3.833, c = 8.610 Å), and is 8.1 Å thick, with its lowest 57% of atoms held and Al outermost. In rev-vdW-DF2 it had the lowest surface energy of 23 endings of 9 low-index faces that aren't polar, each in its smallest cell, at chemical potentials midway between those of the film's equilibria with its two neighbouring solids. In rev-vdW-DF2's tests of this slab with Cl, CO and an adatom, a finer k-mesh than the energies' moved an energy of adsorption by up to 0.03 eV (1.9%), a wider cell (where the site was the same) by 0.007 eV (0.5%), and more held layers by 0.07 eV (4.5%), where the percentages are of those energies' mean size.", "method": "Plane-wave PAW DFT in our DFT code. rev-vdW-DF2 made the structures and vibrations, from starts that learned potentials proposed, and r²SCAN+rVV10, optB88-vdW and RPBE are single points on those structures. optB88-vdW is close kin to rev-vdW-DF2, so their agreement shows little, and RPBE has no dispersion, so it binds large fragments too weakly. A star marks what is adsorbed. Each fragment is alone in its cell on a clean face, where a film that grows is crowded and rough. Energies are electronic, with no zero-point energy unless they say so. The slab is Al66Ti18, with its lowest 48 atoms held, in a cell of 1.40 nm² by 27.5 Å, with a dipole correction. Its k-mesh is 2×2 shifted for structures and 3×3 shifted for energies, which are extrapolated from a Gaussian smearing of 0.2 eV. Each energy had a search for lower electronic states. rev-vdW-DF2's also tested for a magnet, and the other methods have spin only where it found one. Wavenumbers are with the slab held still, so by the reduced mass the stretch of a bond to one of its atoms is too low, by up to about half where that atom is much the lighter. Reactants and products are each at their lowest found, and apart, from runs that aren't among those timed here. Atoms count as bonded within 1.22 times the sum of their covalent radii plus 0.1 Å, and hollows of different stacking aren't told apart.", "search": "The learned potential PET-MAD began 18 scans and 40 guesses with the bonds half made, and refined the lowest, which it also tried at 24 other places. Another learned potential climbed from 32 copies of the lowest tops. DFT tried 4 of the lowest paths, and a lower one may exist. Moves between sites and conformers are taken to be faster than the step. One calculator jumped between all these structures, which is the likely cause of any warning on its trajectory's energy.", "known_errors": ["Against 15 barriers of small molecules on Ru, Rh, Ir and NiAl, derived from measurements (three are those of functionals that match molecular beams, one of them RPBE), the mean absolute error was 0.41 eV (46% of the mean size) in rev-vdW-DF2, 0.50 (55%) in r²SCAN+rVV10, 0.35 (39%) in optB88-vdW and 0.16 (18%) in RPBE. On average rev-vdW-DF2 put the 7 from the gas 0.56 eV (77%) too low, the 5 splittings on the surface 0.29 eV (31%) too low and the 3 recombinations 0.28 eV (22%) too high. In rev-vdW-DF2, 29 differences between them of over 0.2 eV (0.87 on average) were 58% off, and 86% had the right sign. So rev-vdW-DF2 missed our pass mark (0.2 eV and 25%, with differences under 50% off and 85% right in sign). RPBE met it. Trends between faces are barely tested. No measured case had a halogen, a precursor or a large ligand, or was on Mo or a silicide.", "In all 26 whole reactions that were checked against tabulated enthalpies (of metal halides, carbonyls and RuO₄), all four methods put the way from the gaseous precursor to the film too far uphill, by a mean 1.6 to 1.9 eV a molecule (47% to 57% of the mean size). Their spread doesn't show this error, and how it's shared among the steps is unknown.", "A random 162 steps were searched again on PET-MAD alone, about three times as hard and from another seed. In rev-vdW-DF2 its top was over 0.1 eV lower (about 14% of a typical barrier) in 24, and that much higher in 11. Only 10 of the lower ones were converged saddles that lead to the products, and those were at most 0.5 eV lower.", "As a test of the program alone, VASP made r²SCAN+rVV10 single points on the same structures for 1099 steps of smaller fragments without spin. Its barriers differed from our DFT code's by a mean 0.004 eV (0.6% of their mean size), and by at most 0.03."], "outcome": "On the lowest proposed path DFT couldn't converge this step's saddle, so the barrier is only an estimate, which may be too high or too low. The top is no stationary point: DFT relaxed it with its reacting coordinates held where PET-MAD's path was highest, and with springs on any other bond within the adsorbate that was about to part. ", "reaction_energy_eV": {"rev-vdW-DF2": -0.62, "r²SCAN+rVV10": -0.59, "optB88-vdW": -0.63, "RPBE": -1.2, "range": "0.61 eV, 80% of their mean size (0.04 eV without RPBE)", "signs": "agree"}, "in_rev-vdW-DF2": {"apart": {"Ti(CH3CH(CH2)CH3)I3*": "Ti to 4 Al and 1 Ti; C to 1 Al; I to 1 Al (×3)", "H*": "H to 2 Al and 1 Ti", "TiI3*": "Ti to 4 Al and 1 Ti; I to 1 Al (×2); I to 2 Al", "CH3CH(CH3)CH3*": "no bond to the slab"}, "at_the_top": {"bonds_to_the_slab_Å": {"Ti1–Al(s)": [2.69, 3.01, 3.1], "Ti1–Ti(s)": [2.96], "I15–Al(s)": [2.71], "I16–Al(s)": [2.73], "I17–Al(s)": [2.78, 2.93], "H18–Al(s)": [1.9]}, "own_bonds_Å": {"Ti1–C2": 2.29, "C2–C5": 1.54, "C5–C7": 1.53, "C5–C11": 1.53, "Ti1–I15": 2.94, "Ti1–I16": 2.97, "Ti1–I17": 3.12, "Ti1–H18": 1.78}, "bader_charge_e": -1.47, "bader_charges_e": {"Ti1": 1.22, "C2": -0.28, "C5": 0.07, "C7": 0.01, "C11": 0.03, "I15": -0.63, "I16": -0.66, "I17": -0.65}, "work_function_eV": {"clean": 4.3, "with_it": 4.39}, "d_band_centre_of_the_bonded_atoms_when_clean_eV": 1.23, "largest_move_of_a_slab_atom_Å": 0.14, "wavenumbers_cm-1": "726i 18 23 35 40 64 67 72 77 88 95 98 108 117 142 174 196 231 238 257 295 390 401 497 606 796 825 897 932 937 992 1039 1123 1155 1172 1286 1294 1346 1365 1394 1429 1434 1446 1452 1606 2822 2872 2916 2930 2979 2987 2991 2994 3004", "structure_Å": "Ti1 0.00 0.00 1.66; C2 -1.10 -0.96 3.41; H3 -0.88 -0.05 4.00; H4 -0.49 -1.77 3.83; C5 -2.59 -1.33 3.51; H6 -3.13 -0.86 2.66; C7 -2.77 -2.85 3.42; H8 -2.33 -3.34 4.30; H9 -2.28 -3.27 2.52; H10 -3.84 -3.12 3.37; C11 -3.23 -0.80 4.80; H12 -3.14 0.29 4.87; H13 -4.30 -1.07 4.85; H14 -2.73 -1.24 5.68; I15 2.18 -1.69 2.69; I16 1.71 2.11 2.85; I17 -2.16 2.12 2.44; H18 -0.96 -1.47 1.93; Ti(s) 0.36 0.26 -1.27; Al(s) -1.03 -1.93 0.09; Al(s) -0.95 2.41 -0.04; Al(s) 1.71 -1.87 0.03; Al(s) 1.75 2.39 0.13; Al(s) -3.73 2.39 -0.01"}}, "doubts": ["Some of these results are doubtful; see the notes after them."], "notes_on_the_results": {"doubts": ["Ti(CH3CH(CH2)CH3)I3* has a moment in r²SCAN+rVV10 that differs from rev-vdW-DF2's by over 2 μB, so that energy may include the slab's own magnetism."]}, "run_times": ["a search for a fragment's poses with the learned potential PET-MAD (101 atoms): 1,091 s on 16 vCPUs (Intel Xeon).", "a search for a step's saddles with the learned potential PET-MAD (102 atoms): 2,387 s on 16 vCPUs (Intel Xeon).", "rev-vdW-DF2 search for a saddle and its ends in our DFT code, with the learned potential PET-MAD choosing the steps, 2 runs (102 atoms): 1,431 to 2,561 s each on 16 vCPUs (AMD EPYC).", "rev-vdW-DF2 relaxation of a slab in our DFT code (84 atoms): 22 s on 16 vCPUs (AMD EPYC).", "rev-vdW-DF2 single point on a slab in our DFT code, with a search for lower electronic states, 3 runs (84 to 102 atoms): 15 to 351 s each on 16 vCPUs (AMD EPYC, Intel Xeon).", "r²SCAN+rVV10 single point on a slab in our DFT code, with a search for lower electronic states, 2 runs (84 to 102 atoms): 85 to 146 s each on 16 vCPUs (AMD EPYC).", "optB88-vdW single point on a slab in our DFT code, with a search for lower electronic states, 2 runs (84 to 102 atoms): 29 to 48 s each on 16 vCPUs (AMD EPYC).", "RPBE single point on a slab in our DFT code, with a search for lower electronic states, 2 runs (84 to 102 atoms): 21 to 43 s each on 16 vCPUs (AMD EPYC).", "searches for saddles and their ends with a learned potential, and not DFT (102 atoms): 19 s on one shared H100.", "rev-vdW-DF2 force constants of an adsorbate by finite differences in our DFT code, 3 runs (102 atoms): 490 to 707 s each on 16 vCPUs (AMD EPYC, Intel Xeon)."]}